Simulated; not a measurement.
{"series": "O adatoms on metals' close-packed faces", "what_changes": "the substrate's metal", "about": "These values are gathered from the members' own records, and the series may have further members that aren't given here. A pair of members is compared in the methods that have both. The methods disagree on it if two put it in opposite orders, each by more than any stated margin, and it's otherwise too close to tell if one is within that margin. Signs are counted likewise. A percentage is null where the mean size is within the margin. Agreement between methods doesn't show that they're right.", "quantities": [{"quantity": "barrier for hopping, in the easiest direction, in eV", "methods_and_checks": ["Plane-wave PAW in the DFT code. Sites and paths were searched on a learned potential that was corrected to each member's first method, and were converged in every semilocal one, while any hybrid's values are single points. A barrier for hopping is the highest saddle on the lowest route that was found from the adatom's lowest site to a copy of it, less that site's energy. On flat faces, mostly of metals, r²SCAN+rVV10's barriers have a median error of 26% against 87 measurements, which misses our mark of 20%."], "members": [{"member": "Mg(0001)", "r²SCAN+rVV10": 0.898, "PBEsol": 0.794, "RPBE": 0.758}, {"member": "Al(111)", "r²SCAN+rVV10": 0.89, "PBEsol": 0.796, "RPBE": 0.727}, {"member": "Ti(0001)", "note": "Its own record lists a doubt.", "PBEsol": 0.682, "r²SCAN+rVV10": 0.645, "RPBE": 0.642}, {"member": "Co(0001)", "RPBE": 0.359, "r²SCAN+rVV10": 0.306}, {"member": "fcc Co(111)", "RPBE": 0.31, "r²SCAN+rVV10": 0.294}, {"member": "Ni(111)", "RPBE": 0.5, "r²SCAN+rVV10": 0.615}, {"member": "Cu(111)", "r²SCAN+rVV10": 0.399, "PBEsol": 0.4, "RPBE": 0.373}, {"member": "Zn(0001)", "r²SCAN+rVV10": 0.727, "PBEsol": 0.645, "RPBE": 0.622}, {"member": "Zr(0001)", "note": "Its own record lists a doubt.", "PBEsol": 0.83, "r²SCAN+rVV10": 0.838, "RPBE": 0.748}, {"member": "Ru(0001)", "r²SCAN+rVV10": 0.77, "PBEsol": 0.724, "RPBE": 0.633}, {"member": "Rh(111)", "note": "Its own record lists a doubt.", "PBEsol": 0.524, "r²SCAN+rVV10": 0.539, "RPBE": 0.437}, {"member": "Pd(111)", "note": "Its own record lists a doubt.", "PBEsol": 0.609, "r²SCAN+rVV10": 0.543, "RPBE": 0.486}, {"member": "Ag(111)", "r²SCAN+rVV10": 0.33, "PBEsol": 0.346, "RPBE": 0.303}, {"member": "Hf(0001)", "note": "Its own record lists a doubt.", "PBEsol": 0.846, "r²SCAN+rVV10": 0.923, "RPBE": 0.779}, {"member": "Re(0001)", "r²SCAN+rVV10": 0.903, "PBEsol": 0.884, "RPBE": 0.777}, {"member": "Os(0001)", "r²SCAN+rVV10": 0.819, "PBEsol": 0.751, "RPBE": 0.667}, {"member": "Ir(111)", "r²SCAN+rVV10": 0.584, "PBEsol": 0.541, "RPBE": 0.464}, {"member": "Pt(111)", "note": "Its own record lists a doubt.", "r²SCAN+rVV10": 0.735, "PBEsol": 0.674, "RPBE": 0.575}, {"member": "Au(111)", "r²SCAN+rVV10": 0.52, "PBEsol": 0.503, "RPBE": 0.435}], "agreement": {"margin": 0.02, "RPBE against r²SCAN+rVV10": {"on_each_member's_sign": {"agree": 19, "disagree": 0}, "on_each_pair's_order": {"agree": 151, "disagree": 4, "too_close_to_tell": 16}, "mean_difference": -0.0886, "mean_absolute_difference_as_percent_of_the_mean_size": 14.8, "mean_absolute_difference_in_changes_between_members_as_percent_of_their_mean_size": 29.2}, "PBEsol against r²SCAN+rVV10": {"on_each_member's_sign": {"agree": 16, "disagree": 0}, "on_each_pair's_order": {"agree": 105, "disagree": 4, "too_close_to_tell": 11}, "mean_difference": -0.0321, "mean_absolute_difference_as_percent_of_the_mean_size": 6.8, "mean_absolute_difference_in_changes_between_members_as_percent_of_their_mean_size": 25.7}}}, {"quantity": "adsorption energy, in eV", "methods_and_checks": ["Plane-wave PAW in the DFT code. Sites and paths were searched on a learned potential that was corrected to each member's first method, and were converged in every semilocal one, while any hybrid's values are single points. An adsorption energy is from the clean slab and the free atom, and is negative where the atom binds. Against 26 measured adsorption energies of metal atoms, nearly all on metals, r²SCAN+rVV10's median error is 26% (0.53 eV; always guessing the measured median gives 15%), and it binds too strongly in 21. That misses our mark of 10%."], "members": [{"member": "Mg(0001)", "r²SCAN+rVV10": -7.482, "PBEsol": -7.794, "RPBE": -6.947}, {"member": "Al(111)", "r²SCAN+rVV10": -7.483, "PBEsol": -7.831, "RPBE": -6.929}, {"member": "Ti(0001)", "note": "Its own record lists a doubt.", "PBEsol": -9.41, "r²SCAN+rVV10": -8.894, "RPBE": -8.437}, {"member": "Co(0001)", "RPBE": -5.258, "r²SCAN+rVV10": -5.671}, {"member": "fcc Co(111)", "RPBE": -5.222, "r²SCAN+rVV10": -5.756}, {"member": "Ni(111)", "RPBE": -5.006, "r²SCAN+rVV10": -5.539}, {"member": "Cu(111)", "r²SCAN+rVV10": -4.575, "PBEsol": -5.01, "RPBE": -4.159}, {"member": "Zn(0001)", "r²SCAN+rVV10": -5.064, "PBEsol": -5.503, "RPBE": -4.737}, {"member": "Zr(0001)", "note": "Its own record lists a doubt.", "PBEsol": -9.369, "r²SCAN+rVV10": -9.037, "RPBE": -8.477}, {"member": "Ru(0001)", "r²SCAN+rVV10": -6.004, "PBEsol": -6.497, "RPBE": -5.508}, {"member": "Rh(111)", "note": "Its own record lists a doubt.", "PBEsol": -5.62, "r²SCAN+rVV10": -5.048, "RPBE": -4.634}, {"member": "Pd(111)", "note": "Its own record lists a doubt.", "PBEsol": -5.032, "r²SCAN+rVV10": -4.28, "RPBE": -3.968}, {"member": "Ag(111)", "r²SCAN+rVV10": -3.326, "PBEsol": -3.822, "RPBE": -3.03}, {"member": "Hf(0001)", "note": "Its own record lists a doubt.", "PBEsol": -9.452, "r²SCAN+rVV10": -9.211, "RPBE": -8.548}, {"member": "Re(0001)", "r²SCAN+rVV10": -6.749, "PBEsol": -7.231, "RPBE": -6.193}, {"member": "Os(0001)", "r²SCAN+rVV10": -5.798, "PBEsol": -6.307, "RPBE": -5.318}, {"member": "Ir(111)", "r²SCAN+rVV10": -4.705, "PBEsol": -5.261, "RPBE": -4.295}, {"member": "Pt(111)", "note": "Its own record lists a doubt.", "r²SCAN+rVV10": -4.205, "PBEsol": -4.71, "RPBE": -3.792}, {"member": "Au(111)", "r²SCAN+rVV10": -3.097, "PBEsol": -3.649, "RPBE": -2.809}], "agreement": {"margin": 0.02, "all methods": {"on_each_member's_sign": {"agree": 19, "disagree": 0}, "on_each_pair's_order": {"agree": 166, "disagree": 4, "too_close_to_tell": 1}}, "RPBE against r²SCAN+rVV10": {"on_each_member's_sign": {"agree": 19, "disagree": 0}, "on_each_pair's_order": {"agree": 168, "disagree": 1, "too_close_to_tell": 2}, "mean_difference": 0.456, "mean_absolute_difference_as_percent_of_the_mean_size": 7.7, "mean_absolute_difference_in_changes_between_members_as_percent_of_their_mean_size": 5.7}, "PBEsol against r²SCAN+rVV10": {"on_each_member's_sign": {"agree": 16, "disagree": 0}, "on_each_pair's_order": {"agree": 116, "disagree": 2, "too_close_to_tell": 2}, "mean_difference": -0.471, "mean_absolute_difference_as_percent_of_the_mean_size": 7.9, "mean_absolute_difference_in_changes_between_members_as_percent_of_their_mean_size": 5.8}}}]}